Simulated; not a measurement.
{"formula": "Ni(NH3)2C2O4", "space_group": "C2/c", "property": "orbital make-up of the electronic states", "method": {"name": "r²SCAN+U+rVV10 (U = 2.4 eV on Ni), with Löwdin's projections of the states", "program": "our DFT code", "known_error": "In our tests on eleven compounds of Cr to Ni, VASP's U, which acts on other orbitals than our DFT code's, gave the d states 1 to 9 points more of the valence edge, in one made the lowest empty state another band's, and moved the d states' centre up by up to 0.4 eV and the anion's p down by up to 0.6 in the five where those were compared, while another choice of orbitals often changes a share by 10 to 60% of itself."}, "notes": ["Our DFT code projects the states on free atoms' orbitals, made orthogonal by Löwdin's method, and our own script averages over energy, so counts and shares are approximate.", "A shell's centre is the mean energy of the middle 80% of its filled states, over all its element's atoms, and its marks are the means around their 10% and 90% points. Its count includes its share of the bonds, so a formally empty shell has one too.", "Energies are from the valence-band top, and states are counted down to −12 eV. A shell may have gaps between its marks, so its centre is a mean and needn't be a level. Weight in a distant band can pull a mark far out, and the centre too.", "The U lowers the filled states of the shell that it acts on and raises the empty ones, so these figures depend on its size.", "The shares of the highest filled and the lowest empty state are means over any states that are degenerate with them. Those within 0.3 eV can differ, since a flatter band nearby can outweigh that state.", "The rest of the states lies in shells that aren't named, such as most elements' outer s, or in no orbital, as between the atoms. Most metals' empty p shells aren't projected on, so their neighbours' counts and shares take in part of that weight.", "The remaining notes are on the crystal's structure and ground state.", "In our tests on oxides of divalent Mn or Ni, the gap in r²SCAN with a U was mostly too narrow, by up to 1.8 eV.", "r²SCAN+U+rVV10 can choose the wrong magnetic order, or give one to a crystal that really has none."], "caution": "Some of these results are doubtful; see the notes after them.", "values": {"filled_shells": {"Ni 3d": {"electrons_per_atom": 8.2, "centre_eV": -2.31, "lower_mark_eV": -5.0, "upper_mark_eV": -0.8}, "C 2p": {"electrons_per_atom": 1.9, "centre_eV": -7.01, "lower_mark_eV": -11.2, "upper_mark_eV": -3.2}, "O 2p": {"electrons_per_atom": 4.7, "centre_eV": -4.03, "lower_mark_eV": -7.8, "upper_mark_eV": -1.1}, "N 2p": {"electrons_per_atom": 4.4, "centre_eV": -5.2, "lower_mark_eV": -7.0, "upper_mark_eV": -1.8}, "H 1s": {"electrons_per_atom": 0.4, "centre_eV": -6.53, "lower_mark_eV": -7.4, "upper_mark_eV": -5.0}}, "shares_within_0.3_eV_of_the_valence_band_top_percent": {"O 2p": 34, "N 2p": 31, "Ni 3d": 26, "C 2p": 1, "H 1s": 1, "the rest": 7}, "shares_within_0.3_eV_of_the_conduction_band_bottom_percent": {"O 2p": 47, "C 2p": 46, "H 1s": 1, "N 2p": 1, "the rest": 4}, "shares_of_the_highest_filled_state_percent": {"O 2p": 36, "N 2p": 32, "Ni 3d": 23, "C 2p": 2, "the rest": 6}, "shares_of_the_lowest_empty_state_percent": {"C 2p": 46, "O 2p": 46, "H 1s": 2, "the rest": 5}}, "structure": {"cell": {"a": 13.055, "b": 6.725, "c": 8.651, "beta": 128.77}, "sites": [["Ni", "4e", 0, 0.2431, 0.25], ["C", "8f", 0.0589, 0.0587, 0.5893], ["O", "8f", 0.0932, 0.2128, 0.549], ["O", "8f", 0.1116, -0.0068, 0.7592], ["N", "8f", 0.1409, 0.441, 0.3093], ["H", "8f", 0.1126, 0.4422, 0.7151], ["H", "8f", 0.1941, 0.5013, 0.9487], ["H", "8f", 0.2084, 0.3636, 0.31]], "relaxed_in": "r²SCAN+U+rVV10 (U = 2.4 eV on Ni)", "starting_structure": "a measured one from the Crystallography Open Database"}, "ground_state": {"method": "r²SCAN+U+rVV10", "program": "our DFT code", "energy_above_hull_meV_per_atom": 37, "magnetic_order": "antiferromagnetic"}, "notes_on_the_results": {"notes": ["What a shell has below the lowest energy that is counted, as in the 2s bands of N, O and F, is left out, so its count can be short. That limit may run through a band here, so the marks and centres of C 2p may depend on it.", "The remaining notes are on the crystal's structure and ground state.", "The lowest calculated mixture of competing phases rests on the fitted energy of Ni, with which that metal's compounds are usually off by 0.1 eV for each of its atoms, and seldom by over 0.3. Alloys and other metal-rich compounds of Ni are left out in r²SCAN+U+rVV10, and one of them might lower the mixture."]}, "run_times": {"this_property": ["Our DFT code, r²SCAN+U+rVV10 single point with density of states (30 atoms, 5×5×5 k-mesh, 10×10×10 k-mesh for the density of states, spin-polarised): 4.1 min on 16 vCPUs (AMD EPYC)."]}}